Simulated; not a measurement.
{"formula": "Ag2NiAlF7", "space_group": "Imma", "property": "infrared spectrum", "method": {"name": "r²SCAN+U (U = 2.4 eV on Ni), from the harmonic vibrations at Γ and the Born charges, with those charges from Berry phases, and with the electronic permittivity in HSE06", "program": "dft", "known_error": "In our tests of r²SCAN on 200 measured infrared and Raman lines of 41 crystals, half of the frequencies were within 1.6% and nine in ten within 7%, soft ones worst, but no intensity was compared with a measurement; none of those tests was on a magnet."}, "notes": ["In our tests HSE06's electronic permittivity was 5% below the measured one in MnO, and 7 to 25% below PBEsol+U's in four oxides.", "By symmetry, the optical modes are 6Ag + 4B1g + 5B2g + 6B3g, seen in Raman spectra alone; 13B1u + 11B2u + 10B3u, seen in infrared spectra alone; and 8Au, seen in neither.", "Only a few kinds of bond are examined in naming a mode's motion, so it may also stretch others.", "The lines are at their harmonic, transverse frequencies, and a negative one is imaginary. Stability away from Γ wasn't calculated. Intensities are areas, averaged over directions and for a mole of the formula as it's written. A relative one has the largest as 100, and is null where symmetry forbids the line. Brackets give the direction of the field that is absorbed. Only the main shares of the kinetic energy are given.", "The remaining notes are on the crystal's structure and ground state.", "In our tests on five chlorides and bromides, the gap in r²SCAN with a U was up to 1.5 eV too narrow. We have tested no fluoride, whose gap may be several eV too narrow.", "r²SCAN+U can choose the wrong magnetic order, or give one to a crystal that really has none."], "caution": "Some of these results are doubtful; see the notes after them.", "structure": {"cell": {"a": 7.191, "b": 10.039, "c": 7.599}, "sites": [["Ag", "4a", 0, 0, 0], ["Ag", "4c", 0.25, 0.25, 0.25], ["Ni", "4d", 0.25, 0.25, 0.75], ["Al", "4b", 0, 0, 0.5], ["F", "4e", 0, 0.25, 0.8633], ["F", "8h", 0, 0.0877, 0.2902], ["F", "16j", 0.1807, 0.111, 0.5733]], "relaxed_in": "r²SCAN+U (U = 2.4 eV on Ni)", "starting_structure": "a calculated one from the Materials Project"}, "values": {"infrared_active_lines": 34, "strongest_line_cm-1": 544, "its_intensity_km_per_mol": 462, "total_intensity_km_per_mol": 2815, "highest_polar_longitudinal_frequency_cm-1": 682, "lines": [{"frequency_cm-1": -13, "symmetry": "B3u (∥ a)", "relative_intensity": 0, "raman_active": false, "kinetic_energy": "Ag 98%"}, {"frequency_cm-1": -4, "symmetry": "B1u (∥ c)", "relative_intensity": 4, "raman_active": false, "kinetic_energy": "Ag 86%"}, {"frequency_cm-1": 15, "symmetry": "B1g", "relative_intensity": null, "raman_active": true, "kinetic_energy": "F 100%"}, {"frequency_cm-1": 46, "symmetry": "B2u (∥ b)", "relative_intensity": 2, "raman_active": false, "kinetic_energy": "Ag 87%"}, {"frequency_cm-1": 53, "symmetry": "B1u (∥ c)", "relative_intensity": 2, "raman_active": false, "kinetic_energy": "Ag 91%"}, {"frequency_cm-1": 54, "symmetry": "Au", "relative_intensity": null, "raman_active": false, "kinetic_energy": "Ag 82%"}, {"frequency_cm-1": 67, "symmetry": "Au", "relative_intensity": null, "raman_active": false, "kinetic_energy": "Ag 97%"}, {"frequency_cm-1": 70, "symmetry": "B3u (∥ a)", "relative_intensity": 0, "raman_active": false, "kinetic_energy": "Ag 94%"}, {"frequency_cm-1": 72, "symmetry": "B2u (∥ b)", "relative_intensity": 0, "raman_active": false, "kinetic_energy": "Ag 76%, F 18%"}, {"frequency_cm-1": 72, "symmetry": "B1u (∥ c)", "relative_intensity": 0, "raman_active": false, "kinetic_energy": "Ag 82%"}, {"frequency_cm-1": 90, "symmetry": "B3g", "relative_intensity": null, "raman_active": true, "kinetic_energy": "F 100%"}, {"frequency_cm-1": 90, "symmetry": "B2u (∥ b)", "relative_intensity": 8, "raman_active": false, "kinetic_energy": "Ag 48%, F 25%, Ni 22%"}, {"frequency_cm-1": 108, "symmetry": "B3u (∥ a)", "relative_intensity": 7, "raman_active": false, "kinetic_energy": "Ag 46%, Ni 33%, F 19%"}, {"frequency_cm-1": 114, "symmetry": "B1u (∥ c)", "relative_intensity": 6, "raman_active": false, "kinetic_energy": "Ag 52%, F 24%, Ni 21%"}, {"frequency_cm-1": 142, "symmetry": "B2g", "relative_intensity": null, "raman_active": true, "kinetic_energy": "F 100%"}, {"frequency_cm-1": 142, "symmetry": "Ag", "relative_intensity": null, "raman_active": true, "kinetic_energy": "F 100%"}, {"frequency_cm-1": 148, "symmetry": "B2u (∥ b)", "relative_intensity": 5, "raman_active": false, "kinetic_energy": "F 63%, Ag 26%"}, {"frequency_cm-1": 153, "symmetry": "B3g", "relative_intensity": null, "raman_active": true, "kinetic_energy": "F 100%"}, {"frequency_cm-1": 155, "symmetry": "B1g", "relative_intensity": null, "raman_active": true, "kinetic_energy": "F 100%"}, {"frequency_cm-1": 155, "symmetry": "B3u (∥ a)", "relative_intensity": 0, "raman_active": false, "kinetic_energy": "F 50%, Ni 42%"}, {"frequency_cm-1": 157, "symmetry": "B1u (∥ c)", "relative_intensity": 7, "raman_active": false, "kinetic_energy": "F 64%, Ag 24%"}, {"frequency_cm-1": 160, "symmetry": "Au", "relative_intensity": null, "raman_active": false, "kinetic_energy": "F 53%, Al 16%, Ni 16%"}, {"frequency_cm-1": 178, "symmetry": "B2g", "relative_intensity": null, "raman_active": true, "kinetic_energy": "F 100%"}, {"frequency_cm-1": 188, "symmetry": "B1u (∥ c)", "relative_intensity": 3, "raman_active": false, "kinetic_energy": "F 44%, Ni 41%"}, {"frequency_cm-1": 194, "symmetry": "B3u (∥ a)", "relative_intensity": 29, "raman_active": false, "kinetic_energy": "F 59%, Ni 32%"}, {"frequency_cm-1": 194, "symmetry": "Au", "relative_intensity": null, "raman_active": false, "kinetic_energy": "Ni 53%, F 44%"}, {"frequency_cm-1": 208, "symmetry": "B2u (∥ b)", "relative_intensity": 15, "raman_active": false, "kinetic_energy": "F 86%"}, {"frequency_cm-1": 212, "symmetry": "Au", "relative_intensity": null, "raman_active": false, "kinetic_energy": "F 97%"}, {"frequency_cm-1": 229, "symmetry": "Ag", "relative_intensity": null, "raman_active": true, "kinetic_energy": "F 100%"}, {"frequency_cm-1": 235, "symmetry": "B2u (∥ b)", "relative_intensity": 2, "raman_active": false, "kinetic_energy": "F 87%"}, {"frequency_cm-1": 235, "symmetry": "B3u (∥ a)", "relative_intensity": 8, "raman_active": false, "kinetic_energy": "F 69%, Ni 29%"}, {"frequency_cm-1": 253, "symmetry": "B1u (∥ c)", "relative_intensity": 8, "raman_active": false, "kinetic_energy": "F 83%"}, {"frequency_cm-1": 258, "symmetry": "Au", "relative_intensity": null, "raman_active": false, "kinetic_energy": "F 84%"}, {"frequency_cm-1": 263, "symmetry": "B3u (∥ a)", "relative_intensity": 4, "raman_active": false, "kinetic_energy": "F 81%"}, {"frequency_cm-1": 281, "symmetry": "B3g", "relative_intensity": null, "raman_active": true, "kinetic_energy": "F 100%"}, {"frequency_cm-1": 282, "symmetry": "B1g", "relative_intensity": null, "raman_active": true, "kinetic_energy": "F 100%"}, {"frequency_cm-1": 299, "symmetry": "B2u (∥ b)", "relative_intensity": 48, "raman_active": false, "kinetic_energy": "F 66%, Ni 31%"}, {"frequency_cm-1": 300, "symmetry": "B1u (∥ c)", "relative_intensity": 6, "raman_active": false, "kinetic_energy": "F 71%, Ni 25%"}, {"frequency_cm-1": 328, "symmetry": "Ag", "relative_intensity": null, "raman_active": true, "kinetic_energy": "F 100%"}, {"frequency_cm-1": 335, "symmetry": "B2g", "relative_intensity": null, "raman_active": true, "kinetic_energy": "F 100%"}, {"frequency_cm-1": 339, "symmetry": "Ag", "relative_intensity": null, "raman_active": true, "kinetic_energy": "F 100%"}, {"frequency_cm-1": 341, "symmetry": "B1u (∥ c)", "relative_intensity": 11, "raman_active": false, "kinetic_energy": "Ni 48%, F 43%"}, {"frequency_cm-1": 347, "symmetry": "B3g", "relative_intensity": null, "raman_active": true, "kinetic_energy": "F 100%"}, {"frequency_cm-1": 367, "symmetry": "B1u (∥ c)", "relative_intensity": 27, "raman_active": false, "kinetic_energy": "F 63%, Al 21%"}, {"frequency_cm-1": 369, "symmetry": "B2u (∥ b)", "relative_intensity": 2, "raman_active": false, "kinetic_energy": "F 74%, Al 22%"}, {"frequency_cm-1": 390, "symmetry": "B2g", "relative_intensity": null, "raman_active": true, "kinetic_energy": "F 100%"}, {"frequency_cm-1": 397, "symmetry": "B3g", "relative_intensity": null, "raman_active": true, "kinetic_energy": "F 100%", "motion": "stretches Al–F"}, {"frequency_cm-1": 408, "symmetry": "B2u (∥ b)", "relative_intensity": 4, "raman_active": false, "kinetic_energy": "F 47%, Al 35%, Ni 17%"}, {"frequency_cm-1": 423, "symmetry": "B1u (∥ c)", "relative_intensity": 8, "raman_active": false, "kinetic_energy": "F 52%, Al 29%, Ni 18%"}, {"frequency_cm-1": 428, "symmetry": "Ag", "relative_intensity": null, "raman_active": true, "kinetic_energy": "F 100%"}, {"frequency_cm-1": 443, "symmetry": "B1g", "relative_intensity": null, "raman_active": true, "kinetic_energy": "F 100%", "motion": "stretches Al–F"}, {"frequency_cm-1": 445, "symmetry": "B3u (∥ a)", "relative_intensity": 41, "raman_active": false, "kinetic_energy": "F 80%, Ni 19%"}, {"frequency_cm-1": 457, "symmetry": "B3u (∥ a)", "relative_intensity": 32, "raman_active": false, "kinetic_energy": "F 47%, Al 38%, Ni 15%"}, {"frequency_cm-1": 461, "symmetry": "Au", "relative_intensity": null, "raman_active": false, "kinetic_energy": "F 50%, Al 35%"}, {"frequency_cm-1": 540, "symmetry": "B2g", "relative_intensity": null, "raman_active": true, "kinetic_energy": "F 100%"}, {"frequency_cm-1": 543, "symmetry": "B2u (∥ b)", "relative_intensity": 16, "raman_active": false, "kinetic_energy": "Al 59%, F 41%", "motion": "stretches Al–F"}, {"frequency_cm-1": 544, "symmetry": "B1u (∥ c)", "relative_intensity": 100, "raman_active": false, "kinetic_energy": "Al 56%, F 44%", "motion": "stretches Al–F"}, {"frequency_cm-1": 582, "symmetry": "B3g", "relative_intensity": null, "raman_active": true, "kinetic_energy": "F 100%", "motion": "stretches Al–F"}, {"frequency_cm-1": 599, "symmetry": "B2u (∥ b)", "relative_intensity": 99, "raman_active": false, "kinetic_energy": "F 52%, Al 48%", "motion": "stretches Al–F"}, {"frequency_cm-1": 603, "symmetry": "B1u (∥ c)", "relative_intensity": 17, "raman_active": false, "kinetic_energy": "F 51%, Al 49%", "motion": "stretches Al–F"}, {"frequency_cm-1": 605, "symmetry": "Ag", "relative_intensity": null, "raman_active": true, "kinetic_energy": "F 100%", "motion": "stretches Al–F"}, {"frequency_cm-1": 614, "symmetry": "Au", "relative_intensity": null, "raman_active": false, "kinetic_energy": "F 55%, Al 45%", "motion": "stretches Al–F"}, {"frequency_cm-1": 618, "symmetry": "B3u (∥ a)", "relative_intensity": 86, "raman_active": false, "kinetic_energy": "F 58%, Al 42%", "motion": "stretches Al–F"}]}, "ground_state": {"method": "r²SCAN+U", "program": "dft", "energy_above_hull_meV_per_atom": 1, "magnetic_order": "antiferromagnetic"}, "notes_on_the_results": {"notes": ["The second strongest line, at 599 cm⁻¹, is 99% as strong as the strongest, so a small error could make them change places.", "The Born charges, as means over directions and each element's atoms, are 1.38 for Ag, 2.15 for Ni, 3.06 for Al and −1.14 for F. A line's dipole needn't follow from the mean Born charges, since their principal values run from −1.53 to −0.85 for F.", "The lowest vibration at Γ, at 13i cm⁻¹, is too near zero to tell whether the crystal would distort."]}, "run_times": {"this_property": ["r²SCAN+U finite-difference Γ-point phonons with their ground state (22 atoms, 72 k-points, spin-polarised): 8.8 min on 16 vCPUs (AMD EPYC).", "r²SCAN+U single point with Berry-phase polarisation, 22 runs (22 atoms, 4×4×4 k-mesh, spin-polarised): 13 to 29 s each on 16 vCPUs, summing to 8.3 min.", "HSE06 single point (22 atoms, 16 k-points, spin-polarised): 41 s on 16 vCPUs (AMD EPYC).", "HSE06 DFPT permittivity and Born charges with their ground state (22 atoms, 16 k-points, further k-points of its own for the field's response, spin-polarised): 5.5 min on 32 vCPUs (AMD EPYC).", "Together these used 7.7 vCPU-hours."]}}